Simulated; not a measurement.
{"formula": "B4C", "space_group": "R-3m", "property": "the electronic and static permittivities, Born charges and optical vibrations at Γ", "method": {"name": "a repeat of the dielectric response, starting from the crystal as relaxed in r²SCAN", "program": "VASP 6.6.1", "run_in": "r²SCAN", "the_first_calculation_was_run_in": "r²SCAN", "as_run": ["VASP calculated the response to a field from finite fields, and the vibrations at Γ from displacements in r²SCAN, for the crystal as our DFT code relaxed it."], "by_quantity": ["birefringence: r²SCAN, of the electrons alone, at long wavelengths; in size", "refractive index: r²SCAN, of the electrons alone, at long wavelengths"], "the_first_calculation_in_general": "Perturbation theory gives the electronic permittivity and, except in most magnets, the Born charges. Where it can't take the ground state's functional, another stands in. Harmonic vibrations give the ions' part. Against measurements, r²SCAN's electronic permittivity was typically 5% off (HSE06's 2%), at worst 31% high or 66% low, and the top frequency 3%. Across 120 crystals, r²SCAN's static permittivity was typically 4% off below 20, and 21% above. Our DFT code gives the electrons' response and force constants. A repeat uses VASP. Our own scripts take slopes where runs give only forces or Berry phases, impose symmetry and sum rules, find the modes, and apply Gonze and Lee's formulas.", "caveats": ["VASP's response to a field is on a fixed k-mesh, and unlike our DFT code's has no test of its own error.", "This is the ideal B₁₂(CCC) structure that was first published. Real boron carbide has mostly B₁₁C icosahedra and C–B–C chains, and a model of that is calculated apart."]}, "notes": ["VASP calculated the response to a field from finite fields, and the vibrations at Γ from displacements in r²SCAN, for the crystal as our DFT code relaxed it.", "VASP's response to a field is on a fixed k-mesh, and unlike our DFT code's has no test of its own error. We set its finite fields up to 2.5 times as strong as those from which VASP warns of tunnelling."], "values": {"electronic_permittivity": 7.82, "static_permittivity": 8.7, "refractive_index": 2.796, "birefringence": 0.279, "lowest_optical_vibration_at_Γ_in_cm⁻¹": 439, "highest_vibration_at_Γ_without_the_longitudinal_shift_in_cm⁻¹": 1724, "highest_vibration_at_Γ_with_the_longitudinal_shift_in_cm⁻¹": 1782}, "structure": {"cell": {"a": 5.632, "c": 12.076}, "sites": [["B", "18h", 0.1079, 0.8921, 0.3861], ["B", "18h", 0.166, 0.834, 0.1404], ["C", "3a", 0, 0, 0], ["C", "6c", 0, 0, 0.1098]], "relaxed_in": "r²SCAN", "starting_structure": "a calculated one from the Materials Project"}, "notes_on_the_results": {"notes": ["Electronic permittivity ε∞, with the ions held: 7.29 in the plane of a and b and 8.87 along c, with a mean of 7.82. Well below the gap and above the vibrations, the mean gives a refractive index of 2.796, and the birefringence is 0.279, with the higher index for a field along c.", "Born charges in e, as means over directions: B1 −0.07 (principal values −0.28, −0.20 and +0.27), B2 +0.29 (principal values −0.35, −0.09 and +1.32), C1 +2.89 (principal values +1.20, +1.20 and +6.27), C2 −2.10 (principal values −2.77, −1.77 and −1.77).", "Static permittivity, with the ions free and the cell held: 7.88 in the plane of a and b and 10.4 along c, with a mean of 8.73. Of the 0.92 that the ions add to the mean, 0.24 comes from the vibration at 849 cm⁻¹ (kinetic energy 96% B), 0.19 from that at 1724 cm⁻¹ (97% C) and 0.18 from that at 990 cm⁻¹ (88% B and 12% C). The polar vibrations' mean frequency, weighted by what each adds and taken over inverse squares, is 813 cm⁻¹.", "Optical vibrations at Γ, without the longitudinal shift, run from 439 to 1724 cm⁻¹, and number 42. The lowest one's kinetic energy is 71% C and 29% B, and the highest one's 97% C. With the field that a long polar wave brings, the highest frequency in any direction is 1782 cm⁻¹."]}, "run_times": {"this_calculation": ["VASP, r²SCAN finite-field permittivity and Born charges with their ground state (15 atoms, 6×6×6 k-mesh): 46 min on 16 vCPUs (AMD EPYC).", "VASP, r²SCAN forces in one displaced cell for Γ phonons, 11 runs (15 atoms, 175 k-points): 45 to 93 s each on 16 vCPUs, summing to 11 min.", "Together these used 15 vCPU-hours."]}}